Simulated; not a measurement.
{"material": "Yb₃Si₅ on AlAs(001)", "family": "semiconductors under one contact", "design": {"semiconductor": "AlAs", "face": "(001)", "contact": "Yb3Si5"}, "name": "Yb₃Si₅ on AlAs(001)", "semiconductor": "AlAs", "semiconductor_face": "(001)", "contact": "Yb3Si5", "contact_structure": "AlB₂ type with ordered vacancies", "contact_space_group": "P-62m", "spin": "none, so any magnetic order is left out", "terminating_element": null, "segregated_element": null, "method": "Periodic cells of alternating semiconductor and contact, each with two interfaces and its own orientation of the contact, which takes the strain. The learned potential PET-MAD chose each cell's endings and arrangement. Our DFT code then relaxed all but the semiconductor's middle in r²SCAN (PAW, 480 eV). A barrier joins r²SCAN's Fermi level to the bulk's HSE06 band edges through the electrostatic potential in that middle, with spin–orbit coupling in the valence edge. It and the interface energy are means of the cell's two interfaces. The interface energy is against the bulk semiconductor and the strained contact, whose strain energy is r²SCAN's, at the chemical potentials given, which are in the middle of any range that is left free, and against the pure element for any added atoms. What any stress in that crystal adds to their difference is taken out. The comparison with measurements doesn't test that strain energy. The interface energy with no reservoir has each cell at the potentials that favour it least, of those that the two crystals allow. A relaxation has settled once its forces are under 0.12 eV/Å and the next step promises under 0.03 eV, or once they are under 0.35 eV/Å and two steps have gained under 0.03 eV.", "check_against_measurements": {"summary": "The calculated electron barriers were compared with 84 published values, for cleanly laid metals and a few silicides on 16 semiconductors, and their difference between two semiconductors under one contact was 0.42 eV off (root mean square), or 0.38 eV without two partly finished cases. Diamond, SiC, GaN and ZnO were then set aside, as their barriers had been 0.6 to 1.2 eV off in separate checks of changing the contact, and on the other eleven it was 0.30 eV off, against 0.58 eV for predicting none, with barriers that were 0.16 eV too low on average, and nearly 0.4 eV on ZnS, ZnTe and CdTe. The difference between two contacts on one III–V crystal was worse than predicting none, and so was that between two nitrides or other such compounds on Si or Ge. On Ge, counting a later comparison, six of the seven contacts that were calculated under 0.35 eV measure 0.49 to 0.60. The ordered alloys, InAs, GaSb, AlSb, AlP, BP, BAs, BeTe, CdSe, the polar faces of CdS, compound contacts on any of these but Si and Ge, hole barriers, interface energies and the effect of changing the face are unchecked.", "properties": {"electron barrier": {"bar": "missed, with an error in a change of 0.42 eV, against a bar of 0.40 and 1.50 for predicting no change, once two partly finished cases are counted", "least_change_taken_as_resolved": "0.45 eV"}}, "failed": {"a barrier's change between two contacts on one III–V crystal": "an error in a change of 0.22 eV, against a bar of 0.40 and 0.17 for predicting no change", "a barrier's change between two nitrides or other such compounds on Si or Ge": "an error in a change of 0.36 eV, against a bar of 0.40 and 0.26 for predicting no change"}}, "notes": ["arsenic's chemical potential is against its layers as r²SCAN relaxed them, which lie much further apart than in grey arsenic", "every interface is clean and at 0 K; the search lets the outer 3 to 4 Å of each crystal mix, which for a reactive metal can take up most or all of the contact, as that may be only 11 Å thick", "the search is short and can miss the lowest arrangement, and the barriers have no image lowering or band bending", "the k-mesh is shifted to leave out the zone's centre, so states at a band's very edge aren't sampled; a negative barrier means that the Fermi level lies in the band, and its size is rough", "VASP supplied the band edges' small steps from the k-mesh to the true extrema, and the spin–orbit shift"], "caution": "Some of these results are doubtful; see the notes after them.", "electron_barrier_eV": 0.24, "hole_barrier_eV": 1.75, "hse06_band_gap_eV": 1.99, "interface_energy_J_per_m2": -0.14, "interface_energy_with_no_reservoir_J_per_m2": 0.57, "values_are": "means over the cells", "cells_without_a_result": 0, "barrier_standard_error_eV": 0.1, "barrier_standard_error_is": "from the 0.14 eV by which such a contact's cells usually scatter", "chemical_potentials_against_the_elements_eV": {"Al": -0.63, "As": -0.63, "Yb": -0.79, "Si": -0.47}, "cells": [{"contact_face": "(11-20)", "contact_strains_percent": [4.4, -2.5], "area_angstrom2": 96.7, "formula": "Al48As54Si40Yb30", "electron_barrier_eV": 0.22, "hole_barrier_eV": 1.77, "interface_energy_J_per_m2": -0.12, "rough_electron_barriers_at_the_semiconductors_upper_and_lower_faces_from_the_field_in_its_middle_eV": [0.17, 0.28], "k_mesh": [4, 2, 1], "largest_force_eV_per_angstrom": 0.085, "relaxation_settled": false, "thickest_mixed_layer_angstrom": 0.0, "contact_atoms": 70, "contact_atoms_over_3.6_angstrom_from_the_semiconductors": 50, "structure_from_the_learned_potential": {"lattice_angstrom": [[8.028, 0.0, 0.0], [0.0, 12.041, 0.0], [-4.02, -4.083, 39.961]], "species": ["Si", "Si", "Si", "Si", "Si", "Si", "Si", "Si", "Si", "Si", "Yb", "Yb", "Yb", "Yb", "Yb", "Yb", "As", "As", "As", "As", "As", "As", "Al", "Al", "Al", "Al", "Al", "Al", "As", "As", "As", "As", "As", "As", "Al", "Al", "Al", "Al", "Al", "Al", "As", "As", "As", "As", "As", "As", "Al", "Al", "Al", "Al", "Al", "Al", "As", "As", "As", "As", "As", "As", "Al", "Al", "Al", "Al", "Al", "Al", "As", "As", "As", "As", "As", "As", "Al", "Al", "Al", "Al", "Al", "Al", "As", "As", "As", "As", "As", "As", "Al", "Al", "Al", "Al", "Al", "Al", "As", "As", "As", "As", "As", "As", "Al", "Al", "Al", "Al", "Al", "Al", "As", "As", "As", "As", "As", "As", "Al", "Al", "Al", "Al", "Al", "Al", "As", "As", "As", "As", "As", "As", "Yb", "Yb", "Yb", "Yb", "Yb", "Yb", "Si", "Si", "Si", "Si", "Si", "Si", "Si", "Si", "Si", "Si", "Yb", "Yb", "Yb", "Yb", "Yb", "Yb", "Si", "Si", "Si", "Si", "Si", "Si", "Si", "Si", "Si", "Si", "Yb", "Yb", "Yb", "Yb", "Yb", "Yb", "Si", "Si", "Si", "Si", "Si", "Si", "Si", "Si", "Si", "Si", "Yb", "Yb", "Yb", "Yb", "Yb", "Yb"], "cartesian_positions_angstrom": [[4.016, 8.029, -15.26], [8.029, 8.029, -15.26], [8.033, 0.026, -15.165], [4.019, 0.026, -15.165], [4.021, 4.0, -15.18], [8.034, 4.0, -15.18], [4.018, 6.046, -14.06], [8.032, 6.046, -14.06], [4.02, 10.014, -14.052], [8.034, 10.014, -14.052], [2.009, 0.035, -12.769], [6.023, 0.035, -12.769], [2.009, 3.981, -12.779], [6.023, 3.981, -12.779], [2.009, 8.029, -12.761], [6.023, 8.029, -12.761], [4.016, 2.01, -11.532], [8.03, 2.01, -11.532], [8.028, 10.034, -11.444], [4.014, 10.034, -11.444], [8.027, 6.027, -11.446], [4.013, 6.027, -11.446], [2.009, 2.009, -10.001], [6.022, 2.009, -10.001], [2.008, 10.042, -9.912], [2.008, 6.009, -9.914], [6.021, 6.009, -9.914], [6.022, 10.042, -9.912], [6.018, 8.026, -8.528], [2.004, 8.026, -8.528], [2.007, 0.022, -8.544], [6.02, 0.022, -8.544], [2.006, 3.993, -8.542], [6.02, 3.993, -8.542], [4.013, 4.011, -7.104], [8.027, 4.011, -7.104], [4.013, 12.045, -7.104], [8.027, 12.045, -7.105], [4.012, 8.027, -7.081], [8.025, 8.027, -7.081], [4.013, 2.006, -5.693], [4.013, 6.015, -5.69], [4.013, 10.039, -5.691], [8.027, 2.006, -5.693], [8.027, 6.015, -5.69], [8.027, 10.039, -5.691], [6.021, 10.034, -4.257], [6.021, 2.007, -4.257], [6.021, 6.021, -4.257], [2.007, 10.034, -4.257], [2.007, 2.007, -4.257], [2.007, 6.021, -4.257], [6.021, 0.0, -2.838], [6.021, 4.014, -2.838], [6.021, 8.028, -2.838], [2.007, 12.041, -2.838], [2.007, 4.014, -2.838], [2.007, 8.028, -2.838], [0.0, 8.028, -1.419], [0.0, 0.0, -1.419], [0.0, 4.014, -1.419], [4.014, 8.028, -1.419], [4.014, 0.0, -1.419], [4.014, 4.014, -1.419], [0.0, 10.034, 0.0], [0.0, 2.007, 0.0], [0.0, 6.021, 0.0], [4.014, 10.034, 0.0], [4.014, 2.007, 0.0], [4.014, 6.021, 0.0], [2.007, 6.021, 1.419], [2.007, 10.034, 1.419], [2.007, 2.007, 1.419], [6.021, 6.021, 1.419], [6.021, 10.034, 1.419], [6.021, 2.007, 1.419], [2.007, 8.028, 2.838], [2.007, 0.0, 2.838], [2.007, 4.014, 2.838], [6.021, 8.028, 2.838], [6.021, 0.0, 2.838], [6.021, 4.014, 2.838], [4.014, 4.014, 4.257], [4.014, 8.028, 4.257], [4.014, 0.0, 4.257], [8.028, 4.014, 4.257], [8.028, 8.028, 4.257], [8.028, 0.0, 4.257], [4.014, 6.015, 5.692], [4.014, 10.037, 5.691], [4.014, 2.007, 5.682], [8.028, 6.015, 5.692], [8.027, 10.037, 5.691], [8.028, 2.007, 5.682], [2.007, 2.01, 7.09], [6.021, 2.01, 7.09], [6.021, 6.005, 7.104], [2.007, 6.005, 7.104], [2.007, 10.05, 7.102], [6.02, 10.05, 7.102], [6.022, 12.058, 8.54], [2.008, 12.057, 8.54], [2.01, 4.001, 8.548], [6.024, 4.001, 8.548], [2.009, 8.026, 8.519], [6.023, 8.026, 8.519], [4.015, 0.092, 9.952], [4.018, 3.917, 9.962], [0.002, 0.092, 9.952], [0.004, 3.917, 9.962], [0.003, 8.043, 9.917], [4.016, 8.043, 9.917], [4.015, 6.021, 11.432], [0.001, 6.021, 11.432], [0.0, 10.053, 11.418], [4.014, 10.053, 11.418], [0.002, 2.002, 11.573], [4.015, 2.002, 11.573], [6.026, 3.98, 12.8], [2.012, 3.98, 12.8], [6.025, 8.021, 12.792], [2.011, 8.021, 12.792], [2.009, -0.011, 12.814], [6.022, -0.011, 12.814], [0.003, 5.991, 14.136], [4.017, 5.991, 14.136], [0.003, 9.97, 14.179], [4.016, 9.97, 14.179], [4.02, 3.941, 15.244], [0.006, 3.941, 15.244], [0.004, 0.014, 15.233], [4.018, 0.014, 15.233], [0.004, 7.965, 15.36], [4.017, 7.965, 15.36], [2.011, 1.949, 16.393], [6.025, 1.949, 16.393], [2.01, 5.973, 16.488], [6.023, 5.973, 16.488], [2.01, 9.999, 16.513], [6.024, 9.999, 16.513], [4.015, 3.97, 17.661], [0.002, 3.97, 17.661], [4.017, 8.054, 17.742], [0.003, 8.054, 17.742], [4.02, 11.921, 17.648], [0.007, 11.921, 17.648], [4.012, 5.994, 18.865], [8.026, 5.994, 18.865], [4.012, 1.916, 18.813], [8.026, 1.916, 18.813], [2.007, 8.016, 20.026], [6.021, 8.016, 20.026], [2.008, 11.907, 19.973], [6.022, 11.907, 19.973], [2.007, 3.945, 20.079], [6.021, 3.945, 20.079], [4.014, 9.964, 21.19], [0.0, 9.964, 21.19], [4.016, 1.975, 21.198], [0.002, 1.975, 21.198], [4.019, 5.903, 21.234], [0.005, 5.903, 21.234], [4.01, 11.973, 22.39], [8.024, 11.973, 22.39], [4.008, 7.964, 22.407], [8.022, 7.964, 22.407], [2.006, 1.984, 23.527], [6.019, 1.984, 23.527], [2.006, 5.912, 23.547], [6.02, 5.912, 23.547], [2.004, 9.97, 23.655], [6.017, 9.97, 23.655]]}, "structure_relaxed_in_r2scan": {"lattice_angstrom": [[8.028, 0.0, 0.0], [0.0, 12.041, 0.0], [-4.014, -4.087, 39.116]], "species": ["Si", "Si", "Si", "Si", "Si", "Si", "Si", "Si", "Si", "Si", "Yb", "Yb", "Yb", "Yb", "Yb", "Yb", "As", "As", "As", "As", "As", "As", "Al", "Al", "Al", "Al", "Al", "Al", "As", "As", "As", "As", "As", "As", "Al", "Al", "Al", "Al", "Al", "Al", "As", "As", "As", "As", "As", "As", "Al", "Al", "Al", "Al", "Al", "Al", "As", "As", "As", "As", "As", "As", "Al", "Al", "Al", "Al", "Al", "Al", "As", "As", "As", "As", "As", "As", "Al", "Al", "Al", "Al", "Al", "Al", "As", "As", "As", "As", "As", "As", "Al", "Al", "Al", "Al", "Al", "Al", "As", "As", "As", "As", "As", "As", "Al", "Al", "Al", "Al", "Al", "Al", "As", "As", "As", "As", "As", "As", "Al", "Al", "Al", "Al", "Al", "Al", "As", "As", "As", "As", "As", "As", "Yb", "Yb", "Yb", "Yb", "Yb", "Yb", "Si", "Si", "Si", "Si", "Si", "Si", "Si", "Si", "Si", "Si", "Yb", "Yb", "Yb", "Yb", "Yb", "Yb", "Si", "Si", "Si", "Si", "Si", "Si", "Si", "Si", "Si", "Si", "Yb", "Yb", "Yb", "Yb", "Yb", "Yb", "Si", "Si", "Si", "Si", "Si", "Si", "Si", "Si", "Si", "Si", "Yb", "Yb", "Yb", "Yb", "Yb", "Yb"], "cartesian_positions_angstrom": [[4.015, 8.027, -15.273], [8.029, 8.027, -15.273], [8.029, 0.155, -14.866], [4.015, 0.155, -14.866], [4.015, 3.858, -14.881], [8.029, 3.858, -14.881], [4.015, 6.044, -13.931], [8.029, 6.044, -13.931], [4.015, 10.006, -13.927], [8.029, 10.006, -13.927], [2.008, -0.021, -12.678], [6.022, -0.021, -12.678], [2.008, 4.029, -12.689], [6.022, 4.029, -12.689], [2.008, 8.024, -12.846], [6.022, 8.024, -12.846], [4.014, 2.007, -11.499], [8.028, 2.007, -11.499], [8.028, 9.991, -11.45], [4.014, 9.991, -11.45], [8.028, 6.057, -11.454], [4.014, 6.057, -11.454], [2.007, 2.008, -9.994], [6.021, 2.008, -9.994], [2.007, 10.027, -9.946], [2.007, 6.024, -9.949], [6.021, 6.024, -9.949], [6.021, 10.027, -9.946], [6.021, 8.025, -8.527], [2.008, 8.025, -8.527], [2.007, 0.004, -8.544], [6.021, 0.004, -8.544], [2.007, 4.01, -8.543], [6.021, 4.01, -8.543], [4.014, 4.016, -7.12], [8.028, 4.016, -7.12], [4.014, 12.038, -7.121], [8.028, 12.038, -7.121], [4.014, 8.027, -7.096], [8.028, 8.027, -7.096], [4.014, 2.006, -5.69], [4.014, 6.016, -5.682], [4.014, 10.038, -5.682], [8.028, 2.006, -5.69], [8.028, 6.016, -5.682], [8.028, 10.038, -5.682], [6.021, 10.034, -4.257], [6.021, 2.007, -4.257], [6.021, 6.021, -4.257], [2.007, 10.034, -4.257], [2.007, 2.007, -4.257], [2.007, 6.021, -4.257], [6.021, 0.0, -2.838], [6.021, 4.014, -2.838], [6.021, 8.028, -2.838], [2.007, 12.041, -2.838], [2.007, 4.014, -2.838], [2.007, 8.028, -2.838], [0.0, 8.028, -1.419], [0.0, 0.0, -1.419], [0.0, 4.014, -1.419], [4.014, 8.028, -1.419], [4.014, 0.0, -1.419], [4.014, 4.014, -1.419], [0.0, 10.034, 0.0], [0.0, 2.007, 0.0], [0.0, 6.021, 0.0], [4.014, 10.034, 0.0], [4.014, 2.007, 0.0], [4.014, 6.021, 0.0], [2.007, 6.021, 1.419], [2.007, 10.034, 1.419], [2.007, 2.007, 1.419], [6.021, 6.021, 1.419], [6.021, 10.034, 1.419], [6.021, 2.007, 1.419], [2.007, 8.028, 2.838], [2.007, 0.0, 2.838], [2.007, 4.014, 2.838], [6.021, 8.028, 2.838], [6.021, 0.0, 2.838], [6.021, 4.014, 2.838], [4.014, 4.014, 4.257], [4.014, 8.028, 4.257], [4.014, 0.0, 4.257], [8.028, 4.014, 4.257], [8.028, 8.028, 4.257], [8.028, 0.0, 4.257], [4.014, 6.022, 5.715], [4.014, 10.035, 5.716], [4.014, 2.006, 5.707], [8.028, 6.022, 5.715], [8.028, 10.035, 5.716], [8.028, 2.006, 5.707], [2.007, 2.005, 7.154], [6.021, 2.005, 7.154], [6.021, 6.018, 7.165], [2.007, 6.018, 7.165], [2.007, 10.042, 7.166], [6.021, 10.042, 7.166], [6.021, 12.044, 8.621], [2.007, 12.044, 8.621], [2.008, 4.009, 8.608], [6.022, 4.009, 8.608], [2.007, 8.031, 8.62], [6.021, 8.031, 8.62], [4.014, 0.134, 10.065], [4.015, 3.883, 10.048], [0.001, 0.134, 10.065], [0.001, 3.883, 10.048], [0.0, 8.019, 10.065], [4.014, 8.019, 10.065], [4.016, 5.986, 11.538], [0.002, 5.986, 11.538], [0.002, 10.046, 11.558], [4.016, 10.046, 11.558], [0.001, 2.011, 11.671], [4.015, 2.011, 11.671], [6.022, 4.009, 12.848], [2.008, 4.009, 12.848], [6.022, 7.986, 12.934], [2.008, 7.986, 12.934], [2.008, -0.021, 12.863], [6.022, -0.021, 12.863], [0.001, 5.916, 14.071], [4.015, 5.916, 14.071], [0.001, 10.042, 14.057], [4.014, 10.042, 14.057], [4.015, 3.774, 15.054], [0.001, 3.774, 15.054], [0.001, 0.141, 15.073], [4.015, 0.141, 15.073], [0.001, 7.974, 15.196], [4.014, 7.974, 15.196], [2.008, 1.935, 16.347], [6.021, 1.935, 16.347], [2.008, 5.984, 16.29], [6.022, 5.984, 16.29], [2.007, 10.009, 16.215], [6.021, 10.009, 16.215], [4.014, 3.969, 17.396], [0.001, 3.969, 17.396], [4.015, 8.193, 17.558], [0.001, 8.193, 17.558], [4.014, 11.824, 17.441], [0.001, 11.824, 17.441], [4.015, 6.028, 18.561], [8.028, 6.028, 18.561], [4.015, 1.897, 18.553], [8.028, 1.897, 18.553], [2.008, 7.889, 19.727], [6.021, 7.889, 19.727], [2.007, 12.029, 19.682], [6.021, 12.029, 19.682], [2.008, 3.943, 19.643], [6.021, 3.943, 19.643], [4.015, 9.95, 20.56], [0.001, 9.95, 20.56], [4.014, 2.091, 20.905], [0.001, 2.091, 20.905], [4.015, 5.79, 20.904], [0.001, 5.79, 20.904], [4.015, 11.945, 21.889], [8.028, 11.945, 21.889], [4.015, 7.971, 21.908], [8.028, 7.971, 21.908], [2.008, 1.828, 23.074], [6.021, 1.828, 23.074], [2.008, 6.048, 23.084], [6.022, 6.048, 23.084], [2.008, 9.961, 22.944], [6.021, 9.961, 22.944]]}}, {"contact_face": "(11-20)", "contact_strains_percent": [4.4, -2.5], "area_angstrom2": 96.7, "formula": "Al48As54Si40Yb30", "electron_barrier_eV": 0.26, "hole_barrier_eV": 1.74, "interface_energy_J_per_m2": -0.16, "k_mesh": [4, 2, 1], "largest_force_eV_per_angstrom": 0.414, "relaxation_settled": false, "thickest_mixed_layer_angstrom": 0.0, "contact_atoms": 70, "contact_atoms_over_3.6_angstrom_from_the_semiconductors": 50, "structure_from_the_learned_potential": {"lattice_angstrom": [[0.0, 8.028, 0.0], [-12.041, 0.0, 0.0], [-3.978, 0.004, 39.905]], "species": ["Si", "Si", "Si", "Si", "Si", "Si", "Si", "Si", "Si", "Si", "Yb", "Yb", "Yb", "Yb", "Yb", "Yb", "As", "As", "As", "As", "As", "As", "Al", "Al", "Al", "Al", "Al", "Al", "As", "As", "As", "As", "As", "As", "Al", "Al", "Al", "Al", "Al", "Al", "As", "As", "As", "As", "As", "As", "Al", "Al", "Al", "Al", "Al", "Al", "As", "As", "As", "As", "As", "As", "Al", "Al", "Al", "Al", "Al", "Al", "As", "As", "As", "As", "As", "As", "Al", "Al", "Al", "Al", "Al", "Al", "As", "As", "As", "As", "As", "As", "Al", "Al", "Al", "Al", "Al", "Al", "As", "As", "As", "As", "As", "As", "Al", "Al", "Al", "Al", "Al", "Al", "As", "As", "As", "As", "As", "As", "Al", "Al", "Al", "Al", "Al", "Al", "As", "As", "As", "As", "As", "As", "Yb", "Yb", "Yb", "Yb", "Yb", "Yb", "Si", "Si", "Si", "Si", "Si", "Si", "Si", "Si", "Si", "Si", "Yb", "Yb", "Yb", "Yb", "Yb", "Yb", "Si", "Si", "Si", "Si", "Si", "Si", "Si", "Si", "Si", "Si", "Yb", "Yb", "Yb", "Yb", "Yb", "Yb", "Si", "Si", "Si", "Si", "Si", "Si", "Si", "Si", "Si", "Si", "Yb", "Yb", "Yb", "Yb", "Yb", "Yb"], "cartesian_positions_angstrom": [[-6.025, 2.011, -15.227], [-6.025, 6.025, -15.223], [-10.069, 2.009, -15.127], [-10.065, 6.023, -15.128], [-1.985, 6.021, -15.136], [-1.983, 2.007, -15.137], [-8.013, 6.023, -14.021], [-8.014, 2.009, -14.024], [-4.032, 6.028, -14.027], [-4.032, 2.014, -14.03], [-10.075, 8.031, -12.76], [-10.075, 4.017, -12.76], [-1.965, 8.031, -12.766], [-1.965, 4.016, -12.766], [-6.018, 4.015, -12.739], [-6.018, 8.031, -12.739], [-0.001, 6.024, -11.558], [-0.001, 2.01, -11.557], [-3.995, 2.007, -11.433], [-3.995, 6.021, -11.434], [-8.044, 2.011, -11.432], [-8.044, 6.025, -11.432], [-1.892, 6.021, -9.948], [-1.893, 2.007, -9.947], [-10.15, 2.008, -9.947], [-10.151, 6.021, -9.948], [-6.017, 2.005, -9.926], [-6.017, 6.019, -9.927], [-6.022, 8.026, -8.533], [-6.022, 4.012, -8.533], [-2.001, 4.014, -8.545], [-2.001, 8.028, -8.545], [-10.042, 8.028, -8.545], [-10.042, 4.015, -8.545], [-8.041, -0.001, -7.099], [-4.002, -0.0, -7.099], [-4.002, 4.013, -7.099], [-8.041, 4.013, -7.099], [-0.001, 0.001, -7.089], [-0.001, 4.014, -7.089], [-8.029, 6.02, -5.696], [-8.03, 2.006, -5.696], [-4.012, 6.02, -5.696], [-4.012, 2.006, -5.696], [-0.0, 6.021, -5.688], [-0.0, 2.007, -5.688], [-6.021, 2.007, -4.257], [-6.021, 6.021, -4.257], [-2.007, 2.007, -4.257], [-2.007, 6.021, -4.257], [-10.034, 2.007, -4.257], [-10.034, 6.021, -4.257], [-6.021, 4.014, -2.838], [-6.021, 0.0, -2.838], [-2.007, 4.014, -2.838], [-2.007, 0.0, -2.838], [-10.034, 4.014, -2.838], [-10.034, 0.0, -2.838], [-4.014, 0.0, -1.419], [-4.014, 4.014, -1.419], [0.0, 0.0, -1.419], [0.0, 4.014, -1.419], [-8.028, 0.0, -1.419], [-8.028, 4.014, -1.419], [-4.014, 2.007, 0.0], [-4.014, 6.021, 0.0], [0.0, 2.007, 0.0], [0.0, 6.021, 0.0], [-8.028, 2.007, 0.0], [-8.028, 6.021, 0.0], [-2.007, 6.021, 1.419], [-2.007, 2.007, 1.419], [-10.034, 6.021, 1.419], [-10.034, 2.007, 1.419], [-6.021, 6.021, 1.419], [-6.021, 2.007, 1.419], [-2.007, 0.0, 2.838], [-2.007, 4.014, 2.838], [-10.034, 0.0, 2.838], [-10.034, 4.014, 2.838], [-6.021, 0.0, 2.838], [-6.021, 4.014, 2.838], [0.0, 4.014, 4.257], [0.0, 0.0, 4.257], [-8.028, 4.014, 4.257], [-8.028, 0.0, 4.257], [-4.014, 4.014, 4.257], [-4.014, 0.0, 4.257], [0.013, 6.02, 5.7], [0.022, 2.006, 5.687], [-8.038, 6.02, 5.699], [-8.035, 2.006, 5.682], [-4.015, 6.02, 5.693], [-4.03, 2.006, 5.687], [-2.001, 2.007, 7.056], [-6.043, 2.008, 7.095], [-6.027, 6.021, 7.098], [-2.001, 6.02, 7.091], [-10.019, 2.007, 7.112], [-10.031, 6.021, 7.13], [-6.044, 0.008, 8.535], [-6.045, 4.006, 8.535], [-2.001, 0.022, 8.504], [-2.002, 3.99, 8.504], [-10.011, 3.995, 8.579], [-10.01, 0.018, 8.58], [-4.012, 8.008, 9.891], [-4.012, 4.044, 9.89], [-0.016, 4.061, 9.925], [-0.016, 7.993, 9.927], [-8.006, 4.127, 10.005], [-8.003, 7.925, 10.008], [-4.004, 6.025, 11.345], [-4.017, 2.013, 11.443], [-0.012, 6.025, 11.401], [-7.978, 2.014, 11.517], [-0.026, 2.013, 11.521], [-8.025, 6.024, 11.596], [-2.022, 7.967, 12.8], [-2.022, 4.076, 12.801], [-10.036, 7.983, 12.814], [-10.036, 4.063, 12.813], [-5.974, 7.939, 12.823], [-5.976, 4.106, 12.826], [-8.088, 2.009, 14.002], [-11.966, 2.008, 14.028], [-3.991, 2.008, 14.058], [-12.046, 6.025, 14.178], [-3.963, 6.024, 14.248], [-9.997, 6.024, 15.277], [-1.967, 2.015, 15.216], [-6.017, 2.013, 15.194], [-6.044, 6.026, 15.294], [-1.957, 6.028, 15.407], [-8.031, 4.014, 16.373], [-8.033, 0.01, 16.373], [-11.985, 3.985, 16.443], [-11.985, 0.039, 16.441], [-3.995, 4.008, 16.513], [-3.997, 0.017, 16.513], [-10.027, 6.028, 17.674], [-10.006, 2.011, 17.62], [-2.054, 6.025, 17.748], [-2.02, 2.012, 17.639], [-5.932, 6.021, 17.667], [-5.97, 2.009, 17.6], [-7.974, 6.03, 18.808], [-7.992, 2.016, 18.811], [-12.044, 6.03, 18.851], [-12.021, 2.014, 18.844], [-2.023, 4.011, 19.993], [-2.024, 0.017, 19.993], [-5.928, 4.019, 19.957], [-5.928, 0.006, 19.957], [-10.0, 4.01, 20.066], [-9.999, 0.018, 20.067], [-3.978, 6.027, 21.154], [-3.983, 2.013, 21.146], [-8.038, 6.027, 21.192], [-8.024, 2.013, 21.195], [-11.951, 6.024, 21.221], [-11.967, 2.01, 21.224], [-1.98, 6.031, 22.375], [-1.983, 2.018, 22.379], [-5.982, 6.028, 22.366], [-5.982, 2.015, 22.367], [-8.028, 4.023, 23.515], [-8.028, 0.007, 23.515], [-11.974, 4.021, 23.53], [-11.974, 0.006, 23.53], [-3.982, 4.023, 23.621], [-3.982, 0.007, 23.621]]}, "structure_relaxed_in_r2scan": {"lattice_angstrom": [[0.0, 8.028, 0.0], [-12.041, 0.0, 0.0], [-3.999, 0.003, 38.932]], "species": ["Si", "Si", "Si", "Si", "Si", "Si", "Si", "Si", "Si", "Si", "Yb", "Yb", "Yb", "Yb", "Yb", "Yb", "As", "As", "As", "As", "As", "As", "Al", "Al", "Al", "Al", "Al", "Al", "As", "As", "As", "As", "As", "As", "Al", "Al", "Al", "Al", "Al", "Al", "As", "As", "As", "As", "As", "As", "Al", "Al", "Al", "Al", "Al", "Al", "As", "As", "As", "As", "As", "As", "Al", "Al", "Al", "Al", "Al", "Al", "As", "As", "As", "As", "As", "As", "Al", "Al", "Al", "Al", "Al", "Al", "As", "As", "As", "As", "As", "As", "Al", "Al", "Al", "Al", "Al", "Al", "As", "As", "As", "As", "As", "As", "Al", "Al", "Al", "Al", "Al", "Al", "As", "As", "As", "As", "As", "As", "Al", "Al", "Al", "Al", "Al", "Al", "As", "As", "As", "As", "As", "As", "Yb", "Yb", "Yb", "Yb", "Yb", "Yb", "Si", "Si", "Si", "Si", "Si", "Si", "Si", "Si", "Si", "Si", "Yb", "Yb", "Yb", "Yb", "Yb", "Yb", "Si", "Si", "Si", "Si", "Si", "Si", "Si", "Si", "Si", "Si", "Yb", "Yb", "Yb", "Yb", "Yb", "Yb", "Si", "Si", "Si", "Si", "Si", "Si", "Si", "Si", "Si", "Si", "Yb", "Yb", "Yb", "Yb", "Yb", "Yb"], "cartesian_positions_angstrom": [[-6.019, 2.008, -15.213], [-6.02, 6.021, -15.219], [-10.18, 2.007, -14.807], [-10.183, 6.021, -14.804], [-1.856, 6.021, -14.806], [-1.858, 2.008, -14.804], [-7.995, 6.021, -13.886], [-7.997, 2.007, -13.885], [-4.043, 6.021, -13.885], [-4.044, 2.008, -13.885], [-10.003, 8.029, -12.657], [-10.003, 4.014, -12.657], [-2.039, 8.029, -12.657], [-2.039, 4.014, -12.657], [-6.02, 4.015, -12.803], [-6.02, 8.028, -12.803], [-0.001, 6.021, -11.558], [0.0, 2.007, -11.556], [-3.988, 2.007, -11.395], [-3.988, 6.021, -11.395], [-8.055, 2.008, -11.394], [-8.056, 6.021, -11.397], [-1.868, 6.021, -9.948], [-1.866, 2.007, -9.948], [-10.175, 2.007, -9.947], [-10.176, 6.021, -9.948], [-6.022, 2.007, -9.961], [-6.022, 6.021, -9.962], [-6.021, 8.028, -8.535], [-6.021, 4.014, -8.535], [-2.001, 4.014, -8.529], [-2.001, 8.028, -8.529], [-10.041, 8.028, -8.528], [-10.041, 4.015, -8.528], [-8.031, 0.0, -7.111], [-4.011, 0.0, -7.111], [-4.011, 4.014, -7.111], [-8.031, 4.014, -7.111], [-0.0, 0.0, -7.097], [-0.0, 4.014, -7.097], [-8.028, 6.021, -5.684], [-8.028, 2.007, -5.684], [-4.014, 6.021, -5.684], [-4.014, 2.007, -5.684], [-0.0, 6.021, -5.674], [-0.0, 2.007, -5.674], [-6.021, 2.007, -4.257], [-6.021, 6.021, -4.257], [-2.007, 2.007, -4.257], [-2.007, 6.021, -4.257], [-10.034, 2.007, -4.257], [-10.034, 6.021, -4.257], [-6.021, 4.014, -2.838], [-6.021, 0.0, -2.838], [-2.007, 4.014, -2.838], [-2.007, 0.0, -2.838], [-10.034, 4.014, -2.838], [-10.034, 0.0, -2.838], [-4.014, 0.0, -1.419], [-4.014, 4.014, -1.419], [0.0, 0.0, -1.419], [0.0, 4.014, -1.419], [-8.028, 0.0, -1.419], [-8.028, 4.014, -1.419], [-4.014, 2.007, 0.0], [-4.014, 6.021, 0.0], [0.0, 2.007, 0.0], [0.0, 6.021, 0.0], [-8.028, 2.007, 0.0], [-8.028, 6.021, 0.0], [-2.007, 6.021, 1.419], [-2.007, 2.007, 1.419], [-10.034, 6.021, 1.419], [-10.034, 2.007, 1.419], [-6.021, 6.021, 1.419], [-6.021, 2.007, 1.419], [-2.007, 0.0, 2.838], [-2.007, 4.014, 2.838], [-10.034, 0.0, 2.838], [-10.034, 4.014, 2.838], [-6.021, 0.0, 2.838], [-6.021, 4.014, 2.838], [0.0, 4.014, 4.257], [0.0, 0.0, 4.257], [-8.028, 4.014, 4.257], [-8.028, 0.0, 4.257], [-4.014, 4.014, 4.257], [-4.014, 0.0, 4.257], [-0.004, 6.021, 5.693], [0.003, 2.007, 5.702], [-8.035, 6.021, 5.703], [-8.029, 2.007, 5.699], [-4.015, 6.021, 5.688], [-4.021, 2.007, 5.698], [-2.014, 2.008, 7.129], [-6.026, 2.008, 7.14], [-6.015, 6.022, 7.127], [-2.013, 6.021, 7.123], [-10.029, 2.008, 7.147], [-10.049, 6.021, 7.143], [-6.027, -0.005, 8.575], [-6.026, 4.021, 8.575], [-2.021, -0.007, 8.562], [-2.02, 4.022, 8.563], [-10.039, 4.019, 8.58], [-10.039, -0.004, 8.579], [-4.02, 8.035, 10.008], [-4.019, 4.01, 10.008], [-0.02, 3.9, 10.0], [-0.021, 8.145, 9.999], [-8.031, 4.127, 10.02], [-8.031, 7.918, 10.02], [-3.989, 6.023, 11.528], [-4.027, 2.01, 11.518], [-0.047, 6.023, 11.484], [-8.019, 2.009, 11.461], [-0.038, 2.007, 11.541], [-8.057, 6.022, 11.608], [-1.979, 8.079, 12.852], [-1.979, 3.968, 12.852], [-10.094, 8.06, 12.743], [-10.096, 3.986, 12.741], [-6.048, 8.007, 12.838], [-6.047, 4.04, 12.838], [-8.111, 2.01, 13.948], [-10.194, 2.014, 14.98], [-4.042, 2.01, 13.993], [-11.982, 6.023, 13.941], [-4.046, 6.024, 13.961], [-9.819, 6.022, 14.932], [-1.943, 2.008, 15.059], [-6.083, 2.011, 15.104], [-6.16, 6.023, 15.04], [-1.999, 6.024, 15.092], [-7.99, 4.012, 16.206], [-7.989, 0.008, 16.206], [-12.094, 4.022, 16.144], [-12.093, -0.002, 16.145], [-4.012, 4.022, 16.117], [-4.013, -0.002, 16.117], [-10.049, 6.023, 17.257], [-10.009, 2.01, 17.265], [-2.221, 6.025, 17.434], [-2.194, 2.01, 17.414], [-5.816, 6.024, 17.397], [-5.818, 2.01, 17.426], [-7.978, 6.024, 18.414], [-7.974, 2.01, 18.445], [-12.09, 6.023, 18.423], [-12.072, 2.011, 18.404], [-1.925, 4.013, 19.595], [-1.925, 0.007, 19.595], [-6.083, 4.028, 19.598], [-6.083, -0.007, 19.598], [-10.023, 4.016, 19.529], [-10.023, 0.004, 19.529], [-3.99, 6.024, 20.433], [-4.011, 2.011, 20.437], [-8.182, 6.024, 20.778], [-8.175, 2.011, 20.784], [-11.864, 6.024, 20.777], [-11.876, 2.01, 20.756], [-2.01, 6.024, 21.769], [-2.013, 2.01, 21.766], [-5.984, 6.024, 21.768], [-5.988, 2.01, 21.769], [-7.906, 4.02, 22.934], [-7.906, 0.001, 22.934], [-12.129, 4.015, 22.93], [-12.129, 0.006, 22.93], [-3.998, 4.017, 22.823], [-3.998, 0.004, 22.823]]}}], "notes_on_the_results": {"notes": ["in cells 1 and 2 the two interfaces together are rich in the semiconductor's anions, as the search could choose among a face's endings and add atoms; a real contact with fewer to draw on could have another barrier", "the relaxation of cells 1 and 2 stopped before it had settled, so those values aren't a fully relaxed interface's", "a negative interface energy may mean that the two crystals gain by reacting, or may come from where a free chemical potential was put in its range. The barrier is that of the arrangements found, and another search could give a different one", "the search could add or remove atoms at the chemical potentials given, as if from a reservoir, and the interface energy includes what that gained; had the two crystals been their only source, with pure elements left over, the same cells would give 0.57 J/m², or less if those elements reacted in turn", "the learned potential has this contact's own cell up to 6% from r²SCAN's, so its choice of cells is less sure"]}, "run_times": ["structure search with the learned potential PET-MAD, 2 runs (172 atoms): 582 to 726 s each on 16 vCPUs (AMD EPYC).", "r²SCAN relaxation in our DFT code, 2 runs (172 atoms): 4,845 to 5,258 s each on 16 vCPUs (AMD EPYC, Intel Xeon).", "r²SCAN single point in our DFT code, 2 runs (172 atoms): 1,409 to 1,535 s each on 16 vCPUs (AMD EPYC).", "r²SCAN relaxation of the bulk contact, strained and unstrained, in our DFT code, 2 runs (8 atoms): 290 to 295 s each on 4 vCPUs (Intel Xeon)."]}